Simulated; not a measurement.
{"formula": "K6PdF12", "space_group": "R-3", "property": "band gap", "method": {"name": "HSE06, without phonons or spin–orbit coupling", "program": "dft", "known_error": "In our tests HSE06 and r²SCAN disagreed on which magnets are half-metals, as on Co₂MnSi and Co₂FeSi, and we have no test of one spin's gap against measurement."}, "notes": ["HSE06 exaggerates a metal's splitting of the spins, and can make a half-metal of one that really has no such gap, or no moments.", "The calculation keeps the crystal's symmetry, so it could miss a gap that needs orbitals or charges to order, or atoms to pair.", "The remaining notes are on the crystal's structure and ground state.", "Without a U, r²SCAN can turn an insulating oxide or halide with moments into a metal.", "r²SCAN can give a metal moments that are too large, or that the real one lacks, and can choose the wrong order."], "caution": "The crystal's structure or ground state is in some doubt; see the notes after the results.", "values": {"band_gap_eV": 0.0, "gap_of_one_spin_eV": 4.76, "sizes_of_the_largest_moments_within_atomic_spheres_μB": {"F": 0.34}}, "structure": {"cell": {"a": 10.898, "c": 10.436}, "sites": [["K", "18f", 0.07, 0.478, 0.3189], ["Pd", "3a", 0, 0, 0], ["F", "18f", 0.0435, 0.1636, 0.8978], ["F", "18f", 0.0736, 0.2547, 0.4]], "relaxed_in": "r²SCAN", "starting_structure": "a calculated one from the Alexandria database"}, "ground_state": {"method": "r²SCAN", "program": "dft", "energy_above_hull_meV_per_atom": 66, "band_gap_eV": 0.0, "magnetic_order": "ferromagnetic", "kind_of_order_is_decided_in_this_method": false}, "notes_on_the_results": {"notes": ["It is a half-metal in HSE06: the majority spin has a gap of 4.76 eV, with the Fermi level about 2.6 eV above the gap's lower edge.", "In r²SCAN it is a half-metal too.", "The remaining notes are on the crystal's structure and ground state.", "The magnetic order is undecided, since the lowest states are too close to rank with confidence.", "The ground state's Fermi level lies less than 0.1 eV above a gap of about 1.0 eV, with 1 electron between them for every 19 atoms, and less than 0.1 eV below a gap of about 1.8 eV, with 2 holes between them for every 19 atoms."]}, "run_times": {"this_property": ["HSE06 single point with band energies (19 atoms, 54 k-points, bands at 6 k-points, spin-polarised): 2.1 min on 16 vCPUs (Intel Xeon).", "PBEsol+U single point (19 atoms, 2×2×2 k-mesh, spin-polarised): 7 s on 4 vCPUs (Intel Xeon).", "HSE06 single point (19 atoms, 54 k-points, spin-polarised): 82 s on 16 vCPUs (Intel Xeon).", "Together these used 57 vCPU-minutes."]}}